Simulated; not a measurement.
{"formula": "C4H10N4Na2O7", "space_group": "P-1", "property": "refractive index and optical absorption", "method": {"name": "r²SCAN+rVV10 by independent particles, moved to HSE06's gap, without excitons, local fields, phonons or spin–orbit coupling", "program": "dft", "known_error": "In our tests on 54 crystals with direct gaps over 1.2 eV, it missed the refractive index measured below the gap by 3% on average, while Abbe numbers were about a quarter too high, and absorption near the edge was often only half the measured."}, "notes": ["Local fields would lower the index and the absorption most for light polarised perpendicular to its layers. In our tests on four layered semiconductors, that index less the one within the layers was 0.2 to 0.6 too high, so a large birefringence may be half the real one, and a small one many times too small or of the wrong sign.", "Coordinates of k are in the reciprocal axes of the conventional cell.", "The remaining notes are on the crystal's structure and ground state.", "The gap in r²SCAN+rVV10 is typically 20 to 30% too narrow, by our tests."], "caution": "The crystal's structure or ground state is in some doubt; see the notes after the results.", "values": {"refractive_index_at_long_wavelengths": 1.65, "electronic_permittivity": 2.72, "refractive_index_at_589_nm": 1.69, "refractive_index_at_589_nm_by_polarisation": {"at 7° from c": 1.57, "at 44° from b": 1.61, "at 38° from a": 1.86}, "birefringence_at_long_wavelengths": 0.235, "birefringence_at_589_nm": 0.287, "abbe_number": 23, "onset_of_direct_absorption_at_1_per_μm_eV": 4.35, "onset_above_band_gap_eV": 0.01, "onset_of_direct_absorption_at_10_per_μm_eV": 4.38, "direct_absorption_at_589_nm_per_μm": 0, "efficiency_of_an_ideal_solar_cell_0.5_μm_thick_by_direct_absorption_percent": 0.0}, "structure": {"cell": {"a": 6.521, "b": 8.377, "c": 9.575, "alpha": 93.59, "beta": 103.93, "gamma": 96.55}, "sites": [["Na", "2i", 0.1017, 0.363, 0.4069], ["Na", "2i", 0.2846, 0.0249, 0.596], ["C", "2i", -0.0127, 0.769, 0.0252], ["C", "2i", 0.19, 0.7713, 0.1435], ["C", "2i", 0.39, 0.8139, 0.0846], ["C", "2i", 0.3849, 0.7306, 0.9412], ["O", "2i", 0.02, 0.5402, 0.2244], ["O", "2i", 0.0722, 0.0791, 0.3665], ["O", "2i", 0.2143, 0.2876, 0.6422], ["O", "2i", 0.2371, 0.6356, 0.5532], ["O", "2i", 0.3408, 0.8749, 0.3903], ["O", "2i", 0.3738, 0.4238, 0.2871], ["O", "2i", 0.4692, 0.0811, 0.8514], ["N", "2i", 0.0628, 0.9875, 0.2526], ["N", "2i", 0.1923, 0.6109, 0.1986], ["N", "2i", 0.1993, 0.8857, 0.27], ["N", "2i", 0.3747, 0.5567, 0.2298], ["H", "2i", 0.0253, 0.3341, 0.053], ["H", "2i", -0.0082, 0.878, 0.9693], ["H", "2i", 0.1495, 0.2408, 0.9284], ["H", "2i", 0.1214, 0.3408, 0.692], ["H", "2i", 0.2789, 0.712, 0.4883], ["H", "2i", 0.2774, 0.787, 0.8584], ["H", "2i", 0.3577, 0.3325, 0.6975], ["H", "2i", 0.3714, 0.6137, 0.6167], ["H", "2i", 0.3211, 0.6031, 0.9311], ["H", "2i", 0.458, 0.2531, 0.0797]], "relaxed_in": "r²SCAN+rVV10", "starting_structure": "a measured one from the Crystallography Open Database"}, "ground_state": {"method": "r²SCAN+rVV10", "program": "dft", "energy_above_hull_meV_per_atom": 426, "magnetic_order": "none"}, "notes_on_the_results": {"notes": ["Every transition is moved up by 1.08 eV, which makes the least direct gap 4.35 eV, as in HSE06. That is also its band gap, to within 0.02 eV.", "The transition across r²SCAN+rVV10's least direct gap, at the zone-boundary point k = (0, 0.5, 0), is weak: its Kane energy 2|p|²/m is 0.40 eV, as a mean over polarisations. No transition at that point up to 3.0 eV higher has a mean Kane energy of 1 eV. But absorption is strong just above that gap, so the transition across the least direct gap doesn't describe the edge.", "Some polarisation reaches 1 per μm at 4.35 eV, and at 4.50 eV all of them do, a spread of 0.15 eV. The first polarisation lies at 41° from a and the last at 21° from c, 88° apart.", "Up to 11 eV, the mean ε₂, smoothed, has peaks of 3.8 at 4.7 eV, 3.0 at 5.2 eV, 0.41 at 6.3 eV and 2.8 at 8.3 eV.", "The onsets share the error of HSE06's gap. In our tests on crystals other than halides to which it gave 4 to 6 eV, HSE06 missed 14 measured band gaps by 0.4 eV on average, nearly always too narrow, and 28 edges of absorption by as much, either way.", "The remaining notes are on the crystal's structure and ground state.", "The crystal's relaxation moved far from the starting structure.", "Its volume ends 6% smaller than in the measured structure from which it began. The calculation leaves out thermal and zero-point expansion."]}, "run_times": {"this_property": ["HSE06 single point with band energies (54 atoms, 12 k-points, bands at 6 k-points): 41 s on 16 vCPUs (AMD EPYC).", "r²SCAN+rVV10 single point with independent-particle optics, 2 runs (54 atoms, 40 k-points): 33 s (1 k-point for the optics, 75 empty bands) and 9.7 min (126 empty bands) on 16 vCPUs (AMD EPYC).", "Together these used 2.9 vCPU-hours."]}}